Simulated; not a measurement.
{"formula": "TmPd2Si2", "space_group": "I4/mmm", "property": "relaxed structure and formation energy", "method": {"name": "r²SCAN", "program": "our DFT code", "known_error": "On compounds of trivalent lanthanides with 4f in the core in our tests, it missed measured volumes by 1.5% and five formation enthalpies by 0.1 eV per atom on average. Its competing phases and elements may have used one too. Put on one zero, their energies agreed within 0.13 meV per atom in nine of ten, but about one magnetic run in fifty ended in another state."}, "notes": ["A learned potential took the relaxation's first steps, and DFT finished it. No distortion of lower symmetry was looked for, except any that an order of spins or orbitals brings, so the crystal may be unstable against one.", "The hull is built from a list of measured and predicted phases of these elements, in the same method. Most of those were relaxed by a learned potential and then loosely by DFT, which in a few left the potential's cell as it was.", "The states at the Fermi level are averaged over about 0.1 eV.", "Our list of phases has no other structure of this formula, so none was compared.", "Tm is calculated as trivalent, with its 4f electrons held in the core, so their moment and levels are left out. Its PAW file is pslibrary's, regenerated with an added f projector that was set by agreement with VASP."], "structure": {"cell": {"a": 4.098, "c": 9.902}, "sites": [["Tm", "2a", 0, 0, 0], ["Pd", "4d", 0, 0.5, 0.25], ["Si", "4e", 0, 0, 0.3842]], "relaxed_in": "r²SCAN", "before_relaxation": {"source": "a calculated one from the Materials Project", "space_group": "I4/mmm", "cell": {"a": 4.093, "c": 9.941}, "sites": [["Tm", "2a", 0, 0, 0], ["Pd", "4d", 0, 0.5, 0.25], ["Si", "4e", 0, 0, 0.3849]]}}, "values": {"formation_energy_eV_per_atom": -0.951, "energy_above_hull_meV_per_atom": 0, "band_gap_eV": 0.0, "states_at_fermi_level_per_eV_per_atom": 0.42, "unenhanced_sommerfeld_coefficient_mJ_per_K2_per_mol_of_atoms": 0.99, "density_g_per_cm3": 8.75, "volume_Å3_per_atom": 16.63, "magnetic_order_without_4f_moments": "none", "dimensions_of_bonding": 3, "is_polar": false, "nearest_neighbours_Å": {"Si–Si": 2.29, "Pd–Si": 2.44, "Tm–Si": 3.12}, "neighbours": {"Tm": "8 Si at 3.12 Å and 8 Pd at 3.21 Å", "Pd": "4 Si at 2.44 Å, 4 Pd at 2.90 Å and 4 Tm at 3.21 Å", "Si": "1 Si at 2.29 Å, 4 Pd at 2.44 Å and 4 Tm at 3.12 Å"}, "lowest_mixture_of_other_formulas": [{"formula": "Tm2Pd2Si3", "space_group": "Cmcm", "share_of_atoms": 0.56, "formation_energy_eV_per_atom": -0.95, "structure_is_from": "Alexandria"}, {"formula": "TmPd6Si4", "space_group": "P-6m2", "share_of_atoms": 0.44, "formation_energy_eV_per_atom": -0.793, "structure_is_from": "Alexandria"}], "energy_above_that_mixture_meV_per_atom": -70}, "notes_on_the_results": {"notes": ["The formation energy is relative to hcp Tm (with weak ferromagnetic 5d moments in r²SCAN; another order or stacking of that metal may lie slightly lower), fcc Pd (ferromagnetic in r²SCAN, unlike the real metal; the moments lower it by about 10 meV per atom) and diamond Si.", "The relaxed crystal is itself among the listed phases, one from the Materials Project, and the Materials Project or the COD lists a sample in its space group.", "Formation energies here have false steps from one lanthanide to the next. The energy above the hull mostly cancels these steps. These calculations overstate the lanthanides' contraction. In our r²SCAN tests against measured cells, insulators' volumes were typically 2% too large with Pr or Nd and 1 to 2% too small with Dy to Tm, against 0.5% too large with Y, La or Lu.", "No lower state came from starting with parallel spins."]}, "run_times": {"relaxation_and_ground_state": ["Our DFT code, r²SCAN single point, 5 runs (5 atoms): from 5 s (400 k-points, light settings) to 8 s (400 k-points, spin-polarised, light settings) on 4 vCPUs (AMD EPYC), summing to 35 s.", "Our DFT code, r²SCAN relaxation (5 atoms, 512 k-points, 5 steps): 12 s on 4 vCPUs (AMD EPYC).", "Our DFT code, r²SCAN single point with band energies (5 atoms, 512 k-points, bands at 284 k-points): 21 s on 4 vCPUs (Intel Xeon).", "Together these used 4.5 vCPU-minutes."]}}